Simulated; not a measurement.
{"formula": "SrScIrO6", "space_group": "P312", "property": "lattice thermal conductivity", "of": {"temperature_K": 300}, "method": {"name": "the phonons' Boltzmann equation with three-phonon, four-phonon and isotope scattering but none by electrons or spins, and wave-like tunnelling between branches, on forces from r²SCAN", "program": "The DFT code, phono3py 4.13 and FourPhonon 1.3, with our own scripts for the force constants", "known_error": "In our test on six metals, against the lattice's part in published calculations that have the electrons' scattering, three came within 15% and three were about 2 to 4 times too high, and four carbides and nitrides that we checked for their high values were 4 to 9 times too high."}, "notes": ["The crystal is taken as perfectly ordered, and any mixing of its elements on one kind of site, as in a solid solution, would usually lower the conductivity, and greatly if their masses differ widely.", "The conductivity is a mean over directions, for the perfect lattice as it is at 0 K, whether or not that survives to this temperature.", "The force constants were fitted to the forces in 158 randomly displaced supercells, without the long-range forces of Born charges, which need a gap.", "The forces are those of the ferromagnetic state that was calculated, at 0 K. Heat that the spins carry is left out, and so is their scattering of phonons. That scattering would lower the lattice's part, above all where the spins are disordered.", "In r²SCAN the crystal has no gap, or one of under 0.1 eV. Heat that electrons carry, which is most of a good metal's, is left out, and so is their scattering of phonons. In our test, InAs, InSb and black phosphorus, whose calculated gaps are under 0.1 eV, came within 13% of their measured conductivities. Cu, TiC and θ-TaN came within 15% of the lattice's part in published calculations that have that scattering, but W was 4 times as high. Al was about 2 to 3.5 times as high as published even without it. TiN, HfN, TaC and NbC, which were checked for their high values, were 4 to 9 times as high as published lattice parts.", "The strongest bonds set the cubic forces' share, which says little of a loosely held atom.", "The carriers' medians are weighted by the heat that each mode carries, and that of the free path needn't be the product of the other two. These medians follow whichever modes still carry the heat, so more scattering can raise them.", "Branches are counted from the lowest at each wavevector.", "The phonons' mesh has 1,331 wavevectors, and a listed mode's share of the heat is that of all its equivalent wavevectors together. The modes nearest Γ also stand for the longer waves that the mesh misses, so their shares, and those of the lowest frequencies, depend on the mesh.", "Tunnelling between branches is in the conductivity, and is left out of the shares of the heat and of the medians.", "The heat capacity and the diffusivity too are the vibrations' alone.", "The supercells' electrons are smeared by 0.2 eV, which weakens any anomaly that comes from the Fermi surface.", "Wavevectors q are in the reciprocal axes of the conventional cell.", "The values leave out spin–orbit coupling.", "The remaining notes are on the crystal's structure and ground state.", "Without a U, r²SCAN can turn an insulating oxide or halide with moments into a metal.", "The magnetic orders were compared without spin–orbit coupling, which is strong on Ir, and can change which is lowest.", "r²SCAN can give a metal moments that are too large, or that the real one lacks, and can choose the wrong order."], "caution": "The crystal's structure or ground state is in some doubt; see the notes after the results.", "values": {"conductivity_W_per_m_K": 3.1, "conductivity_by_axis_W_per_m_K": {"a": 3.5, "b": 3.5, "c": 2.3}, "isotopically_pure_conductivity_W_per_m_K": 3.1, "conductivity_in_100_nm_grains_W_per_m_K": 2.3, "conductivity_by_axis_within_one_100_nm_grain_W_per_m_K": {"a": 2.6, "b": 2.6, "c": 1.8}, "frequency_below_which_heat_is_carried_in_100_nm_grains_cm-1": {"50%": 61, "90%": 235}, "percent_of_heat_by_the_lowest_three_branches_in_100_nm_grains": 79, "lattice_thermal_diffusivity_mm2_per_s": 1.4, "isochoric_heat_capacity_MJ_per_m3_K": 2.26, "heat_carriers": {"median_free_path_nm": 19, "median_speed_km_per_s": 2.2, "median_lifetime_ps": 8.1, "percent_of_heat_capacity_that_carries_half_the_heat": 1.2}, "frequency_below_which_heat_is_carried_cm-1": {"50%": 53, "90%": 155}, "percent_of_heat_by_frequency_cm-1": {"0 to 50": 47, "50 to 100": 37, "100 to 150": 5, "150 to 200": 2, "200 to 250": 2, "250 to 300": 2, "over 300": 5}, "percent_of_heat_by_branch": {"1": 24, "2": 30, "3": 30, "4": 2, "5": 2, "6": 2, "7 to 27": 11}, "modes_that_carry_the_most_heat": [{"branch": 3, "at": "q = (1/11, 0, 0)", "equivalent_wavevectors": 6, "frequency_cm-1": 38, "speed_km_per_s": 5.6, "lifetime_ps": 22, "percent_of_heat": 6.5}, {"branch": 1, "at": "q = (1/11, 0, 1/11)", "equivalent_wavevectors": 12, "frequency_cm-1": 22, "speed_km_per_s": 2.4, "lifetime_ps": 48, "percent_of_heat": 4.4}, {"branch": 3, "at": "q = (1/11, 0, 1/11)", "equivalent_wavevectors": 12, "frequency_cm-1": 45, "speed_km_per_s": 5.0, "lifetime_ps": 11, "percent_of_heat": 4.3}, {"branch": 2, "at": "q = (1/11, 0, 1/11)", "equivalent_wavevectors": 12, "frequency_cm-1": 23, "speed_km_per_s": 3.0, "lifetime_ps": 23, "percent_of_heat": 3.2}, {"branch": 3, "at": "q = (0, 0, 1/11)", "equivalent_wavevectors": 2, "frequency_cm-1": 23, "speed_km_per_s": 3.9, "lifetime_ps": 55, "percent_of_heat": 2.4}, {"branch": 1, "at": "q = (1/11, 0, 0)", "equivalent_wavevectors": 6, "frequency_cm-1": 15, "speed_km_per_s": 2.0, "lifetime_ps": 56, "percent_of_heat": 2.2}, {"branch": 3, "at": "q = (1/11, 1/11, 0)", "equivalent_wavevectors": 6, "frequency_cm-1": 64, "speed_km_per_s": 5.1, "lifetime_ps": 12, "percent_of_heat": 2.1}, {"branch": 2, "at": "q = (1/11, 0, 0)", "equivalent_wavevectors": 6, "frequency_cm-1": 21, "speed_km_per_s": 3.1, "lifetime_ps": 21, "percent_of_heat": 2.0}], "heat_capacity_weighted_anharmonic_linewidth_percent_of_frequency": 2.3, "cubic_forces_at_classical_thermal_displacements_percent_of_harmonic": 17, "four_phonon_percent_of_heat_carrying_phonons_scattering": 6, "tunnelling_percent_of_conductivity": 6}, "structure": {"cell": {"a": 5.303, "c": 5.278}, "sites": [["Sr", "1a", 0, 0, 0], ["Sc", "1d", "1/3", "2/3", 0.5], ["Ir", "1f", "2/3", "1/3", 0.5], ["O", "6l", 0.3852, 0.0274, 0.7041]], "relaxed_in": "r²SCAN", "starting_structure": "a calculated one from the Alexandria database"}, "ground_state": {"method": "r²SCAN", "program": "dft", "energy_above_hull_meV_per_atom": 92, "magnetic_order": "ferromagnetic"}, "notes_on_the_results": {"notes": ["The conductivity would be 7% higher without four-phonon scattering, and unchanged in the relaxation-time approximation.", "Our own correction for the longest sound waves, which phono3py's mesh samples poorly, gives 11% of the conductivity.", "The grains' walls are taken to scatter every phonon. The conductivity in grains includes 0.17 W/(m K) of tunnelling, which was calculated again with the walls' scattering added to the modes' widths. The values by axis within one grain include tunnelling.", "Tunnelling isn't calculated again for the mean values without four-phonon scattering and with one isotope of each element, but is held at 0.17 W/(m K).", "By the fitted force constants, the lowest optical mode at Γ is 103 cm⁻¹, with 35% of its kinetic energy on Sr, 32% on O, 19% on Ir and 15% on Sc; and the lowest mode of the waves that double the cell, at L, is 33 cm⁻¹, moving the atoms mostly perpendicular to c, with 43% of its kinetic energy on Sr, 28% on Ir and 20% on O. Under 40 cm⁻¹ the fit can be off by tens of cm⁻¹, and can hide a weak instability. A mode can be low because its atoms are heavy, so these shares needn't show which atom is held most loosely.", "A separate calculation of its harmonic spectrum, by frozen waves, found no imaginary mode at its own wavevectors.", "The remaining notes are on the crystal's structure and ground state.", "The Ir ions lie on a symmetry axis and, by a rough count from the net moment, may have their d level partly filled. Uniform strains that split it led to no clearly lower state, but no run started from a Jahn–Teller distortion that alternates from ion to ion. So r²SCAN could have missed a gap that needs such a distortion, or an order of the orbitals or charges."]}, "run_times": {"this_property": ["Drawing of randomly displaced supercells: 1 s on 4 vCPUs (AMD EPYC).", "r²SCAN single point, 162 runs (spin-polarised): from 16 s (27 atoms, 60 k-points) to 1.8 min (45 atoms, 84 k-points) on 16 vCPUs (AMD EPYC), summing to 1.9 h.", "phono3py and FourPhonon, phonon Boltzmann transport with three-phonon scattering and randomly sampled four-phonon processes, after a fit of force constants to given forces (9 atoms, 1,331 three-phonon q-points): 4.2 min on 16 vCPUs (AMD EPYC).", "Together these used 32 vCPU-hours."]}}